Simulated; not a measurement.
{"formula": "TiRuRhSn", "space_group": "F-43m", "property": "plasma frequency and Fermi velocity", "method": {"name": "r²SCAN", "program": "The DFT code and BoltzTraP2 26.3.1", "known_error": "In our tests on 28 metals, its plasma frequencies missed the measured ones by 13% in the median and were mostly too high, most of all in the magnets Fe and FeSn, at 1.7 and 2.6 times the measured."}, "notes": ["BoltzTraP2 interpolated the bands from 286 irreducible k-points. The sums over the Fermi surface are at 300 K, without spin–orbit coupling. The plasma frequency is Drude's, unscreened. All electrons are taken to have one mean free path λ, which isn't calculated. Correlations that make electrons heavier are left out.", "These are the figures of the magnetic order that is given, and can change much with that order.", "The remaining notes are on the crystal's structure and ground state.", "The magnetic orders were compared without spin–orbit coupling, which is strong on Ru and Rh, and can change which is lowest.", "r²SCAN can give a metal moments that are too large, or that the real one lacks, and can choose the wrong order."], "caution": "The crystal's structure or ground state is in some doubt; see the notes after the results.", "structure": {"cell": {"a": 6.289}, "sites": [["Ti", "4a", 0, 0, 0], ["Ru", "4c", 0.25, 0.25, 0.25], ["Rh", "4d", 0.75, 0.75, 0.75], ["Sn", "4b", 0.5, 0.5, 0.5]], "relaxed_in": "r²SCAN", "starting_structure": "a calculated one from the Alexandria database"}, "values": {"plasma_frequency_eV": 2.32, "rms_fermi_velocity_1e5_m_per_s": 2.67, "resistivity_times_mean_free_path_1e-16_ohm_m2": 25.6, "spin_polarisation_of_current_percent": 100}, "ground_state": {"method": "r²SCAN", "program": "dft", "energy_above_hull_meV_per_atom": 76, "magnetic_order": "ferromagnetic", "kind_of_order_is_decided_in_this_method": false}, "notes_on_the_results": {"notes": ["The mean plasma frequency is 2.32 eV for the majority spin and 0.06 eV for the minority spin, which add in squares. In these sums the two spins have 0.45 and 0.00 states per eV and atom. With one relaxation time, the current's spin polarisation is 100%, in favour of the majority spin.", "The remaining notes are on the crystal's structure and ground state.", "The search of magnetic orders also led to another form, with space group I-4m2 and 15.45 Å³ per atom, which is 30 meV per atom lower, and which the energy above the hull doesn't count."]}, "run_times": {"this_property": ["r²SCAN single point with band energies, 3 runs (4 atoms, 3,456 k-points, spin-polarised): from 16 s (bands at 120 k-points) to 42 s (bands at 286 k-points) on 4 vCPUs, summing to 78 s.", "r²SCAN single point with band energies, 2 runs (4 atoms, 3,456 k-points, bands at 320 k-points, spin-polarised): 13 to 19 s each on 16 vCPUs (AMD EPYC).", "BoltzTraP2, band interpolation and Boltzmann transport, 3 runs (4 atoms, 11 bands): from 8 s (120 irreducible k-points) to 9 s (56 irreducible k-points) on 4 vCPUs (Intel Xeon), summing to 25 s.", "Together these used 15 vCPU-minutes."]}}